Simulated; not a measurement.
{"formula": "GdFeCoSi2", "space_group": "I-4m2", "property": "Mössbauer parameters", "of": {"nucleus": "57Fe"}, "method": {"name": "r²SCAN", "program": "dft", "known_error": ""}, "notes": ["The parameters are for atoms at rest. Velocities are for the γ ray of 14.41 keV. The splitting has the sign of eQVzz, for the excited level's tabulated quadrupole moment Q of +160 mb (Stone, IAEA, INDC(NDS)-0833, 2021).", "The isomer shift is against α-iron, at room temperature, from the density at the nucleus by a straight line that is fitted to the measured shifts of 37 sites. A negative field opposes the moment. The field's orbital and dipolar parts are left out. It isn't given as a value for a metal that is under two thirds Fe or has a platinum metal, since in our tests it was 8 to 20 T too small in FeNi, FePt and FeRh, so a small one can even have the wrong sign.", "Spin–orbit coupling is left out, which can move the gradients at and beside Gd. In our tests it moved some heavy elements' by next to nothing, and Bi's in Bi₂Se₃ by over half.", "The gradients are those of the magnetic state, whose order, uneven filling of the orbitals or slight distortion can give a site a gradient or an asymmetry that the structure's symmetry forbids.", "The remaining notes are on the crystal's structure and ground state.", "r²SCAN puts the magnetic metals Cr, Fe and Co too low in energy beside many of their compounds, so one that has been made can seem unstable, most of all where that element is among its competing phases.", "r²SCAN can give a metal moments that are too large, or that the real one lacks, and can choose the wrong order."], "values": {"sites": {"Fe": {"isomer_shift_mm_per_s": 0.1, "quadrupole_splitting_mm_per_s": 0.01, "Vzz_1e21_V_per_m2": 0.085, "asymmetry": 0, "Vzz_axis": "along c", "contact_hyperfine_field_T": null, "spin_moment_in_atomic_sphere_μB": 0.98}}}, "structure": {"cell": {"a": 3.942, "c": 9.62}, "sites": [["Gd", "2a", 0, 0, 0], ["Fe", "2c", 0, 0.5, 0.25], ["Co", "2d", 0, 0.5, 0.75], ["Si", "4e", 0, 0, 0.3661]], "relaxed_in": "r²SCAN", "starting_structure": "a calculated one from the Open Quantum Materials Database"}, "ground_state": {"method": "r²SCAN", "program": "dft", "energy_above_hull_meV_per_atom": 20, "magnetic_order": "ferrimagnetic"}, "notes_on_the_results": {"notes": ["At Fe the calculation gives a contact hyperfine field of +5.5 T.", "By Löwdin's projections, Fe's d orbitals hold 7.04 electrons, and dxy + dx²−y² − (dxz + dyz)/2 − dz² is −0.06, with z along the axis of Vzz. These counts move charge from anions to cations, so they compare only between sites with like neighbours, and to about 0.03 electron. A positive imbalance makes Vzz more positive, but uneven p orbitals, which aren't counted, often outweigh it."]}, "run_times": {"this_property": ["r²SCAN single point with electric field gradients, 2 runs (5 atoms, spin-polarised): 31 s (3,087 k-points) and 54 s (5,400 k-points) on 16 vCPUs (AMD EPYC).", "r²SCAN single point (5 atoms, 1,125 k-points, spin-polarised): 50 s on 4 vCPUs (AMD EPYC).", "Together these used 26 vCPU-minutes."]}}